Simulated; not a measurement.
{"formula": "Na2MnGeO4", "space_group": "Pc", "property": "band gap", "method": {"name": "HSE06, without phonons or spin–orbit coupling", "program": "dft", "known_error": "In our tests on eight chalcogenides of divalent manganese, HSE06 missed the measured gap by 0.3 eV on average, and was about 1 eV too narrow in the one oxide."}, "notes": ["Whether the gap is direct is judged in the zone of the magnetic cell, which is twice as large as the crystal's primitive cell and folds its bands.", "Excitations within a partly filled d shell can absorb light far below this gap.", "The remaining notes are on the crystal's structure and ground state.", "r²SCAN+U can choose the wrong magnetic order, or give one to a crystal that really has none."], "values": {"band_gap_eV": 3.37, "gap_type": "direct", "least_direct_gap_eV": 3.37, "sizes_of_the_largest_moments_within_atomic_spheres_μB": {"Mn": 4.05}}, "structure": {"cell": {"a": 5.41, "b": 5.768, "c": 8.92, "beta": 127.16}, "sites": [["Na", "2a", 0, 0.1676, 0], ["Na", "2a", 0.2529, 0.3226, 0.7555], ["Mn", "2a", 0.7383, 0.32, 0.2478], ["Ge", "2a", 0.4872, 0.1813, 0.5021], ["O", "2a", 0.1435, 0.1995, 0.4823], ["O", "2a", 0.4131, 0.3004, 0.2967], ["O", "2a", 0.5941, 0.1125, 0.0217], ["O", "2a", 0.7799, 0.336, 0.7054]], "relaxed_in": "r²SCAN+U (U = 1.7 eV on Mn)", "starting_structure": "a calculated one from the Open Quantum Materials Database"}, "ground_state": {"method": "r²SCAN+U", "program": "dft", "energy_above_hull_meV_per_atom": 0, "band_gap_eV": 2.4, "magnetic_order": "antiferromagnetic"}, "run_times": {"this_property": ["HSE06 single point with band energies (32 atoms, 16 k-points, bands at 2 k-points, spin-polarised): 90 s on 16 vCPUs (AMD EPYC)."]}}